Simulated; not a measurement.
{"formula": "Au3AlSn2", "space_group": "Pm", "property": "orbital make-up of the electronic states", "method": {"name": "r²SCAN, with Löwdin's projections of the states", "program": "our DFT code", "known_error": "In our tests on 61 crystals, our DFT code and VASP agreed within 0.05 eV on a centre and 1 point on a share nine times in ten, but another choice of orbitals often changes a share by 10 to 60% of itself, and typically moves a centre by 0.1 eV, or by 0.3 for an early metal's d and 0.7 for a metal's p."}, "notes": ["Our DFT code projects the states on free atoms' orbitals, made orthogonal by Löwdin's method, and our own script averages over energy, so counts and shares are approximate.", "A shell's centre is the mean energy of the middle 80% of its filled states, over all its element's atoms, and its marks are the means around their 10% and 90% points. Its count includes its share of the bonds, so a formally empty shell has one too.", "Energies are from the Fermi level, and states are counted down to −12 eV, or −17 for Al 3p, Sn 5s and Sn 5p. A shell may have gaps between its marks, so its centre is a mean and needn't be a level. Weight in a distant band can pull a mark far out, and the centre too.", "Densities of states are of both spins, and are converged to about 5%, except beside narrow peaks and in dips. Those at the Fermi level are averaged over about 0.1 eV, so beside a steep edge they take in its tail.", "The rest of the states lies in shells that aren't named, such as most elements' outer s, or in no orbital, as between the atoms. Most metals' empty p shells aren't projected on, so their neighbours' counts and shares take in part of that weight.", "These states are calculated without spin–orbit coupling, which would split Au 5d and Sn 5p."], "values": {"filled_shells": {"Au 5d": {"electrons_per_atom": 9.6, "centre_eV": -5.29, "lower_mark_eV": -6.7, "upper_mark_eV": -3.7}, "Al 3p": {"electrons_per_atom": 2.2, "centre_eV": -4.44, "lower_mark_eV": -8.5, "upper_mark_eV": -0.7}, "Sn 5s": {"electrons_per_atom": 1.7, "centre_eV": -6.91, "lower_mark_eV": -10.1, "upper_mark_eV": -1.7}, "Sn 5p": {"electrons_per_atom": 2.5, "centre_eV": -3.75, "lower_mark_eV": -7.9, "upper_mark_eV": -0.6}}, "states_at_the_fermi_level_per_eV_per_atom": 0.4, "mean_states_per_eV_per_atom_in_ranges_from_the_fermi_level": {"−1.5 to 0 eV": 0.33, "−0.3 to 0 eV": 0.39, "0 to 0.3 eV": 0.39, "0 to 1.5 eV": 0.36}, "shares_at_the_fermi_level_percent": {"Sn 5p": 39, "Al 3p": 14, "Au 5d": 13, "Sn 5s": 10, "the rest": 23}, "states_at_the_fermi_level_per_eV_per_atom_of_its_element": {"Au 5d": 0.11, "Al 3p": 0.34, "Sn 5s": 0.13, "Sn 5p": 0.48}}, "structure": {"cell": {"a": 4.182, "b": 3.797, "c": 7.706, "beta": 93.67}, "sites": [["Au", "1a", 0, 0, 0], ["Au", "1a", 0.4294, 0, 0.7266], ["Au", "1b", 0.6362, 0.5, 0.4762], ["Al", "1b", 0.9932, 0.5, 0.7588], ["Sn", "1a", 0.0953, 0, 0.3795], ["Sn", "1b", 0.5291, 0.5, 0.1041]], "relaxed_in": "r²SCAN", "starting_structure": "a calculated one from the Alexandria database"}, "ground_state": {"method": "r²SCAN", "program": "our DFT code", "energy_above_hull_meV_per_atom": 87, "magnetic_order": "none"}, "notes_on_the_results": {"notes": ["Within 1.5 eV of the Fermi level the density of states, per eV and atom and averaged over about 0.1 eV, is highest (0.41) at −0.05 eV. Within 1.5 eV of the Fermi level it is lowest (0.28) at −0.75 eV."]}, "run_times": {"this_property": ["Our DFT code, r²SCAN single point with density of states (6 atoms, 405 k-points, 2,448-point k-mesh for the density of states): 43 s on 16 vCPUs (AMD EPYC)."]}}